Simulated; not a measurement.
{"formula": "PbTiO3", "space_group": "Pm-3m", "property": "Seebeck coefficient against doping and temperature", "of": {"carriers": "electrons"}, "method": {"name": "Boltzmann equation at a constant relaxation time, on HSE06's bands with spin–orbit coupling, as our own script fitted them to its levels and r²SCAN's", "program": "The DFT code and BoltzTraP2 26.3.1"}, "notes": ["BoltzTraP2 interpolated the bands from 185 k-points that symmetry leaves distinct, and misses further points near the edges by about 1 meV.", "Each mass is that of one parabolic band with as many electrons and the same conductivity or Seebeck coefficient.", "While one sign of carrier conducts, the coefficient depends on how the relaxation time changes with energy, and not on its length. The second set of values has scattering in proportion to the density of states, which in doped crystals missed measurements by more, nearly always falling short, and sometimes had the wrong sign.", "Doping only moves the Fermi level in the static crystal's bands, which is crude at 10²¹ per cm³. Phonon drag and polarons are left out, and whether the crystal can be so doped or so heated isn't calculated.", "The remaining notes are on the crystal's structure and ground state.", "A real form can lie above another if it is made at high pressure or temperature. DFT can also misrank two forms, as r²SCAN puts rutile above anatase, and hcp Co above bcc.", "The gap in r²SCAN is typically 20 to 30% too narrow, by our tests."], "caution": "Some of these results are doubtful; see the notes after them.", "structure": {"cell": {"a": 3.935}, "sites": [["Pb", "1a", 0, 0, 0], ["Ti", "1b", 0.5, 0.5, 0.5], ["O", "3c", 0, 0.5, 0.5]], "relaxed_in": "r²SCAN", "starting_structure": "a measured one from the Crystallography Open Database"}, "values": {"net_doping_per_cm3": [1e+18, 1e+19, 1e+20, 1e+21], "seebeck_coefficient_microvolt_per_K": {"300 K": [-678, -480, -282, -95], "600 K": [-741, -543, -345, -150], "900 K": [-777, -579, -381, -184]}, "seebeck_coefficient_with_scattering_by_density_of_states_microvolt_per_K": {"300 K": [-644, -447, -258, -88], "600 K": [-726, -528, -330, -139], "900 K": [-763, -565, -367, -171]}, "conductivity_over_relaxation_time_1e18_per_ohm_m_s": {"300 K": [0.039, 0.39, 3.9, 37], "600 K": [0.037, 0.37, 3.7, 36], "900 K": [0.036, 0.36, 3.6, 35]}, "fermi_level_above_the_conduction_band_bottom_eV": {"300 K": [-0.14, -0.08, -0.01, 0.08], "600 K": [-0.33, -0.21, -0.08, 0.07], "900 K": [-0.53, -0.35, -0.17, 0.04]}, "conductivity_mass_in_electron_masses": {"300 K": [0.73, 0.73, 0.73, 0.75], "600 K": [0.76, 0.76, 0.76, 0.78], "900 K": [0.79, 0.79, 0.79, 0.81]}, "seebeck_mass_in_electron_masses": {"300 K": [4.2, 4.2, 4.1, 3.4], "600 K": [3.4, 3.4, 3.4, 3.0], "900 K": [3.0, 3.0, 3.0, 2.8]}, "highest_power_factor_over_relaxation_time_1e10_W_per_m_K2_s": {"300 K": 42, "600 K": 82, "900 K": 120}, "doping_at_that_power_factor_per_cm3": {"300 K": 4e+20, "600 K": 8e+20, "900 K": 1e+21}, "seebeck_coefficient_at_that_power_factor_microvolt_per_K": {"300 K": -166, "600 K": -168, "900 K": -184}, "gap_of_these_bands_eV": 2.69}, "ground_state": {"method": "r²SCAN", "program": "dft", "energy_above_hull_meV_per_atom": 30, "magnetic_order": "none"}, "notes_on_the_results": {"notes": ["The bands are r²SCAN's, corrected by a fit to HSE06's own levels at 58 k-points. Near the edges the fit misses a point that is left out of it by about 2 meV, on average.", "The bands have a gap of 2.69 eV, against a gap of 1.88 eV in r²SCAN with spin–orbit coupling.", "Within 0.3 eV of their bottom, the conduction bands have minima at Γ (one valley, shared by 2 bands) and at Γ (one valley, 0.04 eV higher).", "The highest power factor is sought among the dopings of 10¹⁷ to 10²¹ per cm³ that give the coefficient the carriers' own sign, and leave the Fermi level within 0.5 eV of the gap. At 900 K it is still rising at one of those limits.", "The remaining notes are on the crystal's structure and ground state.", "The crystal lies 30 meV per atom above another structure of this formula, a measured one (COD 2107521) in space group P4mm."], "on_the_method": {"known_error": "In our only tests with gaps over 1 eV in r²SCAN, on three oxides and TiCoSb, whose gaps reach 2.2 eV, it fell short of all 14 measured coefficients, typically by a third."}}, "run_times": {"this_property": ["r²SCAN+SOC single point with band energies, 5 runs (5 atoms, 128 k-points): from 7 s (bands at 10 k-points) to 12 s (bands at 93 k-points) on 4 vCPUs (AMD EPYC), summing to 44 s.", "Gaussian-process model of a hybrid's correction to the bands, 3 runs: 1 to 2 s each on 4 vCPUs, summing to 5 s.", "HSE06+SOC single point with band energies, 2 runs (5 atoms, 5×5×5 k-mesh, light settings): 18 s (bands at 20 k-points) and 31 s (bands at 28 k-points) on 16 vCPUs (AMD EPYC).", "BoltzTraP2, band interpolation and Boltzmann transport (5 atoms, 6 bands, 185 irreducible k-points): 7 s on 4 vCPUs (AMD EPYC).", "BoltzTraP2, band interpolation and search for valleys (5 atoms, 6 bands, 185 irreducible k-points): 4 s on 4 vCPUs (AMD EPYC).", "Together these used 17 vCPU-minutes."]}}